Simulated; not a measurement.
{"material": "amorphous SiO₂/largely crystalline HfO₂ with an oxide layer of 75% Ce and 25% Dy", "family": "dipole layers between amorphous silica and largely crystalline hafnia", "design": {"dopant": "Ce", "codopant": "Dy", "share": 25}, "added_cations_1e14_per_cm2": {"Ce": 5.44, "Dy": 1.81}, "method": "Learned potentials made this structure. NEP89 quenched the two films, and PET-MAD relaxed them, and then, with every mass set to 25 u, melted the middle of the stack at 5000 K, held it at 3200 K for 4.5 ps, cooled it to 1400 K in 9 ps and then to 100 K, and relaxed it. r²SCAN in our DFT code at 500 eV (PAW, Γ point, dipole correction) then relaxed it for up to 12 steps, towards 0.12 eV/Å. Atoms tagged 0 stayed where the potentials put them, and those tagged 2 moved as one body. The undoped stacks' and crystalline oxides' values were calculated beforehand in our DFT code, with the same PAW files. A threshold shift is the vacuum step of a blank, which is the same stack with a layer of HfO₂, less this stack's. The learned potential is poor for open 4f shells, so it melted Y in place of Dy, and only the DFT relaxation tells the two apart. There Dy is trivalent, with its 4f electrons held in the core, so their levels are left out of the gap.", "check_against_measurements": "This method missed its check: for six elements, differences between mean shifts were 0.32 V off, where 0.25 was allowed and predicting no change gives 0.44. That supports a large change's direction, and not its size. The other quantities are unchecked. No measured shift was compared for Ce. Measured with Dy alone, in other stacks: about −0.25 V from a 1 nm cap, of which an unknown share reached the interface (Van Elshocht et al., Journal of Vacuum Science and Technology B 27, 209, 2009).", "limits": "There is no silicon channel, gate metal or fixed charge, and the layer was put at the interface by hand. The potentials have no explicit long-range electrostatics. PET-MAD's energies favour large dipoles more than r²SCAN's do, so it probably exaggerates differences between layers. The slab's free faces can set its gap. The melt's height is fixed by an assumed volume for each oxide, which the added thickness mostly repeats.", "note": "This is one small glass. Its step scatters from glass to glass by 0.6 to 1.2 V, depending on the layer, so only the mean of many is a prediction. A state's shares are as our DFT code divides it among the atoms, and another division would give other shares.", "caution": "Some of these results are doubtful; see the notes after them.", "zero_of_the_shifts": "The blank only adds HfO₂ to HfO₂, which should shift nothing, yet its vacuum step lies 0.26 ± 0.05 V from that of the stack with no layer, for an unknown cause. So the zero of these shifts is unsure by about that much, and those from the blank were mostly more negative than the measured ones.", "threshold_shift_of_all_cells_V": {"mean": -0.391, "standard_error": 0.057, "cells": 126, "mean_from_the_stack_with_no_layer": -0.13}, "r2SCAN": {"vacuum_step_hafnia_less_silica_eV": -2.01, "slab_gap_eV": 1.632, "highest_filled_state_shares": {"O": 0.92, "Si": 0.03, "Hf": 0.0, "Dy": 0.0, "Ce": 0.05}, "lowest_empty_state_shares": {"O": 0.04, "Si": 0.0, "Hf": 0.0, "Dy": 0.0, "Ce": 0.95}, "threshold_shift_V": 1.242, "largest_force_left_eV_per_angstrom": 0.266, "dopants": {"Ce": {"effective_coordination_number": 5.02, "oxygen_bond_angstrom": 2.235, "share_of_its_oxygens_on_Si": 0.71, "share_of_its_oxygens_on_Hf": 0.35}, "Dy": {"effective_coordination_number": 5.54, "oxygen_bond_angstrom": 2.246, "share_of_its_oxygens_on_Si": 0.27, "share_of_its_oxygens_on_Hf": 0.82}}, "Si_O_Si_bridges": 37, "oxygens_on_one_Si": 22, "O_O_bonds": 0}, "structure_from_the_learned_potentials": {"cell_angstrom": [10.5, 10.5, 29.0], "elements": "O Si Si O O Si Si O O Si O O O O O O Si Si O O O O O Si O O O O O Si O O Si Si Si O O O O O Si O Si O O Si O Si O O O O O O Si Si Si O Si O Si O O O O O Si Si Si O O O O O Hf O O O O O Hf O Hf O Hf O O O O Hf O O O O O Hf O Hf Hf O Hf O O Hf Hf O O O O Hf O O Hf O O Hf Hf O Hf Hf O Hf Hf O O O Hf O O O O Hf O Hf O O Hf Hf O O O O O O O O Dy O Ce O O Ce O O O Ce O Ce O Dy Ce O O O O Ce O", "tags": "10001001011011011111001100001111101001110010110010011001110010110010011122221221212122121122222112222121121211221221121211111121211221122211111111111111111111111111111", "positions_angstrom": [[9.738, 3.584, 9.492], [0.858, 0.258, 6.387], [0.683, 7.931, 6.039], [0.767, 7.976, 7.669], [7.518, 2.019, 10.387], [5.648, 7.048, 6.294], [1.409, 3.101, 6.452], [2.978, 7.914, 12.236], [6.904, 7.275, 5.241], [2.62, 1.524, 10.91], [2.046, 0.24, 11.729], [8.52, 2.298, 7.914], [1.145, 2.203, 10.494], [8.731, 7.312, 14.363], [2.857, 6.079, 7.759], [3.505, 2.592, 11.722], [9.739, 6.845, 15.633], [4.263, 5.15, 14.844], [8.707, 7.282, 11.623], [1.87, 8.473, 9.835], [10.346, 3.455, 6.194], [1.143, 9.414, 5.505], [8.667, 1.825, 15.138], [9.095, 8.127, 12.969], [4.306, 6.373, 5.638], [8.108, 4.556, 6.693], [7.948, 8.412, 7.326], [8.141, 2.042, 5.441], [6.58, 9.382, 9.381], [8.217, 2.931, 9.334], [9.431, 4.791, 11.702], [1.58, 4.813, 9.754], [6.574, 4.473, 12.884], [8.178, 8.204, 5.705], [5.731, 9.433, 10.815], [1.36, 10.481, 7.91], [1.685, 6.778, 5.511], [3.61, 1.241, 9.66], [9.155, 2.093, 12.389], [9.245, 5.549, 16.55], [8.206, 0.493, 5.995], [6.148, 6.028, 7.442], [9.351, 3.645, 12.862], [6.993, 0.261, 7.09], [0.563, 2.022, 16.236], [3.162, 7.987, 10.637], [1.627, 2.932, 8.039], [8.802, 3.104, 6.518], [10.249, 9.772, 9.789], [5.395, 8.51, 7.023], [6.852, 3.969, 8.944], [5.802, 0.437, 11.448], [3.567, 6.489, 10.206], [9.749, 0.4, 6.509], [2.838, 5.842, 6.165], [0.858, 3.405, 9.419], [8.35, 5.857, 10.962], [6.902, 5.366, 11.573], [6.639, 9.308, 7.758], [1.596, 1.596, 5.819], [10.251, 1.966, 14.802], [2.412, 4.269, 5.879], [4.675, 4.934, 16.403], [4.276, 9.056, 10.246], [9.667, 7.594, 5.516], [8.064, 9.692, 5.0], [3.057, 5.334, 9.214], [0.899, 9.18, 8.76], [7.376, 5.182, 8.01], [8.242, 5.935, 9.303], [6.01, 3.047, 12.451], [4.126, 4.144, 9.234], [4.642, 6.705, 22.189], [4.312, 8.455, 24.0], [3.163, 10.205, 23.574], [7.12, 4.955, 23.953], [0.684, 4.84, 20.344], [9.565, 8.458, 23.997], [7.163, 10.209, 21.994], [3.577, 7.269, 18.829], [0.499, 1.456, 22.467], [0.868, 3.063, 18.455], [5.756, 4.955, 22.475], [2.696, 9.088, 14.805], [3.166, 3.205, 23.571], [1.868, 4.961, 23.95], [1.088, 8.552, 20.187], [7.169, 6.699, 21.992], [1.816, 5.248, 17.899], [7.373, 10.293, 19.825], [4.639, 3.205, 22.18], [4.638, 10.208, 22.189], [9.89, 6.709, 22.184], [1.867, 1.456, 23.94], [9.564, 4.961, 24.0], [2.114, 10.357, 19.891], [8.543, 5.069, 19.622], [8.419, 6.706, 23.577], [5.754, 1.458, 22.478], [9.562, 1.451, 23.995], [8.417, 3.206, 23.582], [8.568, 8.408, 19.831], [1.914, 3.209, 21.987], [2.24, 3.359, 19.957], [1.917, 6.534, 19.743], [7.169, 3.206, 21.995], [0.696, 1.338, 20.317], [9.89, 3.21, 22.191], [8.831, 3.126, 18.044], [9.982, 1.508, 18.626], [9.883, 10.206, 22.179], [7.123, 8.455, 23.945], [10.184, 4.843, 18.34], [1.914, 10.203, 21.986], [1.918, 6.705, 21.987], [7.378, 3.248, 19.801], [7.405, 6.734, 19.941], [4.308, 1.46, 23.999], [5.075, 8.536, 18.215], [3.166, 6.704, 23.575], [3.243, 5.051, 20.281], [4.641, 1.424, 18.531], [1.877, 7.62, 13.854], [3.283, 1.525, 20.094], [6.108, 4.944, 20.344], [8.551, 1.574, 20.091], [0.504, 4.96, 22.472], [3.649, 3.294, 18.437], [1.87, 8.458, 23.944], [8.841, 10.354, 18.294], [0.919, 10.337, 18.143], [8.417, 10.205, 23.576], [7.12, 1.46, 23.954], [10.084, 8.707, 18.479], [0.661, 6.476, 14.968], [4.31, 4.951, 23.994], [0.503, 8.459, 22.469], [5.752, 8.457, 22.475], [0.051, 6.78, 18.78], [3.16, 3.995, 14.615], [6.183, 3.035, 18.192], [6.0, 1.48, 20.304], [6.123, 2.458, 15.185], [3.626, 9.983, 18.632], [0.215, 8.397, 12.9], [5.9, 10.328, 14.335], [1.852, 0.121, 16.006], [8.551, 9.671, 12.811], [7.052, 1.092, 13.247], [5.978, 8.461, 12.118], [5.146, 8.364, 16.246], [10.464, 0.132, 11.759], [3.582, 6.571, 14.486], [6.027, 8.546, 20.288], [6.316, 6.83, 18.31], [7.337, 3.488, 16.145], [6.105, 10.376, 18.262], [5.158, 2.571, 10.315], [9.91, 8.186, 16.572], [4.702, 5.252, 18.599], [5.078, 8.429, 14.161], [5.669, 5.238, 13.985], [10.488, 3.44, 14.03], [7.989, 4.159, 13.699], [3.376, 1.452, 16.756], [2.45, 3.518, 16.556], [0.499, 0.689, 14.137]]}, "structure_after_r2SCAN": {"cell_angstrom": [10.5, 10.5, 29.0], "elements": "O Si Si O O Si Si O O Si O O O O O O Si Si O O O O O Si O O O O O Si O O Si Si Si O O O O O Si O Si O O Si O Si O O O O O O Si Si Si O Si O Si O O O O O Si Si Si O O O O O Hf O O O O O Hf O Hf O Hf O O O O Hf O O O O O Hf O Hf Hf O Hf O O Hf Hf O O O O Hf O O Hf O O Hf Hf O Hf Hf O Hf Hf O O O Hf O O O O Hf O Hf O O Hf Hf O O O O O O O O Dy O Ce O O Ce O O O Ce O Ce O Dy Ce O O O O Ce O", "tags": "10001001011011011111001100001111101001110010110010011001110010110010011122221221212122121122222112222121121211221221121211111121211221122211111111111111111111111111111", "positions_angstrom": [[9.712, 3.632, 9.517], [0.858, 0.258, 6.387], [0.683, 7.931, 6.039], [0.767, 7.976, 7.669], [7.64, 1.911, 10.379], [5.648, 7.048, 6.294], [1.409, 3.101, 6.452], [2.992, 8.117, 12.165], [6.904, 7.275, 5.241], [2.559, 1.505, 10.859], [1.879, 0.277, 11.656], [8.52, 2.298, 7.914], [1.116, 2.288, 10.481], [8.42, 7.696, 13.963], [2.857, 6.079, 7.759], [3.522, 2.515, 11.633], [9.401, 7.32, 15.257], [4.048, 5.534, 14.488], [8.619, 7.694, 11.236], [1.83, 8.441, 9.831], [10.346, 3.455, 6.194], [1.143, 9.414, 5.505], [8.216, 2.159, 14.838], [8.871, 8.519, 12.615], [4.306, 6.373, 5.638], [8.108, 4.556, 6.693], [7.948, 8.412, 7.326], [8.141, 2.042, 5.441], [6.634, 9.429, 9.362], [8.222, 2.924, 9.34], [9.356, 5.233, 11.601], [1.546, 4.869, 9.735], [6.328, 4.884, 12.45], [8.178, 8.204, 5.705], [5.694, 9.501, 10.701], [1.36, 10.481, 7.91], [1.685, 6.778, 5.511], [3.429, 1.196, 9.531], [9.051, 2.587, 12.409], [8.812, 6.09, 16.179], [8.206, 0.493, 5.995], [6.148, 6.028, 7.442], [9.129, 4.159, 12.791], [6.993, 0.261, 7.09], [-0.013, 2.319, 16.015], [3.173, 8.017, 10.562], [1.627, 2.932, 8.039], [8.802, 3.104, 6.518], [10.221, 9.819, 9.722], [5.395, 8.51, 7.023], [6.852, 3.969, 8.944], [5.614, 0.528, 11.26], [3.552, 6.481, 10.246], [9.749, 0.4, 6.509], [2.838, 5.842, 6.165], [0.835, 3.466, 9.386], [8.306, 6.206, 10.732], [6.812, 5.813, 11.236], [6.639, 9.308, 7.758], [1.596, 1.596, 5.819], [9.792, 2.328, 14.505], [2.412, 4.269, 5.879], [4.813, 5.382, 15.913], [4.289, 9.035, 10.063], [9.667, 7.594, 5.516], [8.064, 9.692, 5.0], [3.028, 5.369, 9.208], [0.899, 9.18, 8.76], [7.376, 5.182, 8.01], [8.306, 6.028, 9.105], [5.972, 3.429, 11.918], [4.069, 4.16, 9.133], [4.16, 7.276, 21.712], [3.83, 9.025, 23.523], [2.681, 10.775, 23.097], [6.638, 5.526, 23.477], [0.225, 5.411, 19.881], [9.083, 9.028, 23.52], [6.681, 10.779, 21.518], [3.091, 7.811, 18.35], [0.017, 2.026, 21.991], [0.358, 3.649, 18.015], [5.274, 5.525, 21.999], [2.356, 9.462, 14.569], [2.684, 3.775, 23.095], [1.386, 5.531, 23.473], [0.604, 9.106, 19.745], [6.687, 7.27, 21.516], [1.39, 5.777, 17.417], [6.902, 10.866, 19.35], [4.157, 3.776, 21.704], [4.156, 10.778, 21.713], [9.408, 7.279, 21.708], [1.385, 2.026, 23.463], [9.082, 5.531, 23.524], [1.625, 10.926, 19.441], [8.056, 5.617, 19.213], [7.937, 7.276, 23.1], [5.272, 2.028, 22.002], [9.08, 2.021, 23.519], [7.936, 3.777, 23.106], [8.077, 8.949, 19.357], [1.432, 3.78, 21.511], [1.782, 3.938, 19.474], [1.453, 7.103, 19.288], [6.687, 3.776, 21.519], [0.21, 1.897, 19.83], [9.408, 3.78, 21.715], [8.324, 3.694, 17.607], [9.509, 2.045, 18.109], [9.402, 10.776, 21.702], [6.641, 9.025, 23.469], [9.662, 5.395, 17.952], [1.432, 10.773, 21.51], [1.436, 7.275, 21.511], [6.877, 3.773, 19.351], [6.921, 7.28, 19.483], [3.826, 2.03, 23.523], [4.602, 9.098, 17.845], [2.684, 7.275, 23.098], [2.785, 5.616, 19.8], [4.129, 1.994, 18.036], [1.632, 7.967, 13.633], [2.798, 2.102, 19.605], [5.599, 5.49, 19.852], [8.063, 2.12, 19.608], [0.023, 5.53, 21.996], [3.144, 3.868, 17.897], [1.389, 9.028, 23.468], [8.362, 10.89, 17.826], [0.441, 10.833, 17.738], [7.935, 10.775, 23.099], [6.638, 2.03, 23.478], [9.607, 9.245, 18.032], [0.332, 6.842, 14.672], [3.828, 5.521, 23.518], [0.021, 9.029, 21.992], [5.27, 9.027, 21.999], [-0.399, 7.326, 18.326], [2.912, 4.391, 14.349], [5.692, 3.502, 17.733], [5.512, 2.05, 19.854], [5.738, 2.918, 14.607], [3.114, 10.534, 18.146], [-0.002, 8.772, 12.67], [5.794, 10.659, 14.08], [1.448, 0.521, 15.694], [8.358, 10.065, 12.472], [6.841, 1.483, 12.964], [5.965, 8.587, 12.014], [4.807, 8.858, 15.925], [10.259, 0.479, 11.526], [3.277, 6.939, 14.428], [5.537, 9.111, 19.832], [5.832, 7.375, 17.882], [6.83, 3.946, 15.739], [5.612, 10.952, 17.82], [5.053, 2.503, 10.026], [9.569, 8.716, 16.109], [4.226, 5.808, 18.086], [4.787, 8.849, 13.874], [5.222, 5.626, 13.349], [10.149, 3.95, 14.082], [7.668, 4.655, 13.439], [2.857, 2.002, 16.307], [1.761, 4.023, 16.078], [0.194, 1.13, 13.875]]}, "notes_on_the_results": {"known_limit": "Where our DFT code holds a lanthanide's 4f shell in the core, it uses pslibrary's PAW files with an added f projector. That projector was set by agreement with VASP, so a repeat in VASP isn't wholly independent. "}, "run_times": ["melt and quench of 2 cells with the learned potential PET-MAD, 64 runs (167 atoms): 2,269 to 6,037 s each on 4 vCPUs (AMD EPYC, Intel Xeon).", "r²SCAN relaxation in our DFT code, 127 runs (167 atoms): 453 to 4,989 s each on 16 vCPUs (AMD EPYC, Intel Xeon).", "HSE06 single point in our DFT code, 4 runs (167 atoms): 740 to 1,771 s each on 16 vCPUs (Intel Xeon).", "r²SCAN relaxation in our DFT code, with no result as it passed its time limit: 21,604 s on 16 vCPUs (Intel Xeon)."]}